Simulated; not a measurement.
{"formula": "Cs2MnTiSe4", "space_group": "Fddd", "property": "phonon spectrum", "method": {"name": "harmonic phonons by finite displacements in r²SCAN+rVV10", "program": "The DFT code for the forces and phonopy 4.13 for the interpolation, with our own scripts for the force constants and sums", "known_error": "In our tests of r²SCAN on magnetic insulators, mostly with a U, the highest optical frequency at Γ, without any longitudinal shift, was typically 1% from the measured one and at worst 35% (17 crystals), and the entropy, which lacks the spins' part, up to 22% too low (4)."}, "notes": ["The force constants are from frozen waves at 5 distinct wavevectors, on a superlattice that is at least 12 Å across.", "The LO–TO splitting is from Born charges and ε∞ found by perturbation theory with PBEsol+U, on the crystal as relaxed in PBEsol+U, with a U of 3.9 eV on Mn, so the longitudinal modes and the highest frequency are less sure than the rest.", "The optical frequencies at Γ are without the shift of the longitudinal modes.", "The sums over the modes are given whether or not the crystal survives to each temperature, and leave out anharmonicity, thermal expansion and the spins' part.", "An instability between the calculated wavevectors could be missed, as could a weak one to a uniform strain.", "The Debye temperature is that of a Debye spectrum with the same mean frequency, and can lie far from the usual one, which rests on the sound waves.", "The dispersion's lines are in the reciprocal axes of the conventional cell, and run from Γ up to the wave that doubles the primitive cell. A point with * is interpolated, which is least sure for the lowest branches, and can make a real mode imaginary. At ζ = 0 the longitudinal modes have their shift for that direction.", "Wavevectors q are in the reciprocal axes of the conventional cell. After ≡ comes the shortest equivalent one.", "The remaining notes are on the crystal's structure and ground state.", "Without a U, the gap in r²SCAN+rVV10 of a compound with moments on an open d shell can be several times too narrow.", "r²SCAN+rVV10 can choose the wrong magnetic order, or give one to a crystal that really has none."], "caution": "Some of these results are doubtful; see the notes after them.", "structure": {"origin_choice": 2, "cell": {"a": 6.081, "b": 14.153, "c": 25.186}, "sites": [["Cs", "16g", 0.125, 0.125, 0.3017], ["Mn", "8a", 0.125, 0.125, 0.125], ["Ti", "8b", 0.125, 0.125, 0.625], ["Se", "32h", 0.1117, 0.278, 0.8218]], "relaxed_in": "r²SCAN+rVV10", "starting_structure": "a guess, made by putting other elements into another crystal's structure, and relaxing or resizing it with learned potentials"}, "values": {"has_imaginary_modes": null, "highest_frequency_cm-1": 373, "optical_frequencies_at_gamma_cm-1": [16, 23, 35, 40, 44, 45, 48, 52, 53, 54, 55, 61, 62, 62, 63, 66, 69, 73, 78, 78, 80, 88, 90, 93, 93, 104, 105, 148, 150, 159, 160, 196, 197, 200, 201, 221, 222, 233, 233, 337, 339, 344, 344, 360, 366], "highest_longitudinal_frequency_at_gamma_cm-1": 373, "frequencies_at_zone_boundary_cm-1": {"q = (0, 0, 1)": [6, 6, 19, 19, 32, 32, 36, 36, 48, 48, 51, 51, 53, 53, 61, 61, 68, 68, 70, 70, 77, 77, 80, 80, 89, 89, 93, 93, 104, 104, 149, 149, 160, 160, 197, 197, 200, 200, 221, 221, 233, 233, 341, 341, 344, 344, 363, 363], "q = (0, 1, 0)": [24, 24, 37, 37, 39, 39, 40, 40, 43, 43, 46, 46, 54, 54, 57, 57, 64, 64, 68, 68, 76, 76, 79, 79, 88, 88, 91, 91, 105, 105, 150, 150, 160, 160, 196, 196, 201, 201, 221, 221, 233, 233, 335, 335, 348, 348, 368, 368], "q = (1, 0, 0) ≡ (0, 1, 1)": [26, 26, 32, 32, 40, 40, 42, 42, 44, 44, 47, 47, 53, 53, 59, 59, 64, 64, 66, 66, 75, 75, 80, 80, 88, 88, 91, 91, 105, 105, 150, 150, 160, 160, 196, 196, 201, 201, 221, 221, 233, 233, 334, 334, 348, 348, 369, 369], "q = (1/2, 1/2, 1/2)": [30, 34, 37, 38, 38, 39, 46, 46, 47, 48, 50, 52, 54, 56, 58, 61, 64, 64, 65, 68, 69, 70, 81, 82, 102, 102, 104, 105, 110, 110, 112, 114, 173, 175, 201, 201, 205, 205, 213, 213, 259, 261, 337, 340, 341, 345, 368, 370]}, "dispersion_cm-1": {"(ζ, 0, 0)": {"ζ = 0": [0, 0, 0, 16, 23, 38, 41, 44, 46, 48, 52, 53, 54, 55, 61, 62, 62, 63, 66, 73, 75, 78, 78, 80, 88, 90, 93, 93, 104, 105, 150, 150, 159, 160, 196, 197, 200, 201, 221, 222, 233, 257, 337, 339, 344, 344, 366, 373], "ζ = 1/2*": [26, 36, 37, 37, 39, 40, 47, 47, 47, 50, 51, 52, 55, 55, 56, 60, 61, 64, 65, 68, 71, 73, 81, 81, 102, 102, 104, 106, 110, 110, 112, 114, 173, 175, 201, 201, 205, 205, 213, 214, 259, 261, 337, 339, 343, 345, 368, 370], "ζ = 1": [26, 26, 32, 32, 40, 40, 42, 42, 44, 44, 47, 47, 53, 53, 59, 59, 64, 64, 66, 66, 75, 75, 80, 80, 88, 88, 91, 91, 105, 105, 150, 150, 160, 160, 196, 196, 201, 201, 221, 221, 233, 233, 334, 334, 348, 348, 369, 369]}, "(0, ζ, 0)": {"ζ = 0": [0, 0, 0, 16, 23, 35, 41, 45, 46, 48, 52, 53, 54, 55, 61, 62, 62, 63, 69, 72, 78, 78, 80, 81, 88, 90, 93, 93, 104, 105, 148, 150, 159, 160, 196, 197, 201, 201, 221, 222, 233, 233, 337, 344, 344, 348, 360, 366], "ζ = 1/2*": [13, 20, 26, 27, 31, 35, 40, 41, 44, 48, 50, 52, 52, 56, 58, 59, 63, 65, 65, 73, 77, 78, 79, 79, 88, 90, 92, 92, 104, 105, 149, 150, 159, 160, 196, 197, 201, 201, 221, 222, 233, 233, 336, 339, 346, 349, 364, 367], "ζ = 1": [24, 24, 37, 37, 39, 39, 40, 40, 43, 43, 46, 46, 54, 54, 57, 57, 64, 64, 68, 68, 76, 76, 79, 79, 88, 88, 91, 91, 105, 105, 150, 150, 160, 160, 196, 196, 201, 201, 221, 221, 233, 233, 335, 335, 348, 348, 368, 368]}, "(0, 0, ζ)": {"ζ = 0": [0, 0, 0, 16, 23, 35, 41, 44, 45, 48, 52, 53, 54, 55, 62, 62, 63, 66, 69, 70, 73, 78, 80, 83, 88, 90, 93, 94, 104, 105, 148, 150, 159, 160, 197, 197, 200, 201, 221, 222, 233, 233, 339, 343, 344, 344, 360, 366], "ζ = 1/2*": [4, 4, 16, 17, 22, 35, 38, 45, 47, 47, 48, 52, 53, 54, 61, 62, 67, 67, 69, 70, 75, 78, 79, 82, 88, 89, 93, 93, 104, 105, 148, 149, 159, 160, 197, 197, 200, 201, 221, 222, 233, 233, 340, 343, 343, 344, 361, 365], "ζ = 1": [6, 6, 19, 19, 32, 32, 36, 36, 48, 48, 51, 51, 53, 53, 61, 61, 68, 68, 70, 70, 77, 77, 80, 80, 89, 89, 93, 93, 104, 104, 149, 149, 160, 160, 197, 197, 200, 200, 221, 221, 233, 233, 341, 341, 344, 344, 363, 363]}}, "density_of_states": {"bin_width_cm-1": 20, "percent_of_modes": [1, 11, 19, 17, 8, 7, 2, 2, 4, 3, 9, 2, 3, 0, 0, 0, 4, 5, 4]}, "mean_frequency_cm-1": 131, "mean_frequency_by_element_cm-1": {"Cs": 51, "Mn": 175, "Ti": 280, "Se": 123}, "debye_temperature_of_the_mean_frequency_K": 252, "widest_gap_cm-1": 72, "branch_groups": [{"branches": 32, "range_cm-1": [0, 150], "kinetic_energy_percent": {"Se": 52, "Cs": 37}}, {"branches": 2, "range_cm-1": [159, 175], "kinetic_energy_percent": {"Se": 97}}, {"branches": 4, "range_cm-1": [196, 205], "kinetic_energy_percent": {"Mn": 58, "Se": 36}}, {"branches": 2, "range_cm-1": [213, 222], "kinetic_energy_percent": {"Se": 94}}, {"branches": 2, "range_cm-1": [233, 262], "kinetic_energy_percent": {"Mn": 67, "Se": 30}}, {"branches": 4, "range_cm-1": [334, 349], "kinetic_energy_percent": {"Ti": 68, "Se": 28}}, {"branches": 2, "range_cm-1": [360, 373], "kinetic_energy_percent": {"Ti": 78, "Se": 17}}], "zero_point_energy_meV_per_atom": 24.4, "vibrational_free_energy_meV_per_atom": {"50 K": 22, "100 K": 14, "200 K": -16, "298 K": -56, "600 K": -225, "1000 K": -508}, "vibrational_entropy_J_per_K_mol_atoms": {"50 K": 10.1, "100 K": 21.0, "200 K": 35.3, "298 K": 44.5, "600 K": 61.5, "1000 K": 74.1}, "isochoric_heat_capacity_J_per_K_mol_atoms": {"50 K": 12.8, "100 K": 18.4, "200 K": 22.5, "298 K": 23.7, "600 K": 24.6, "1000 K": 24.8}, "isochoric_specific_heat_at_298_K_J_per_g_K": 0.277, "mean_on_site_force_constant_N_per_m": {"Cs": 22, "Mn": 121, "Ti": 260, "Se": 103}, "rms_displacement_along_one_axis_at_298_K_Å": null, "rms_displacement_along_one_axis_at_0_K_Å": null, "rms_displacement_by_axis_at_298_K_Å": null}, "ground_state": {"method": "r²SCAN+rVV10", "program": "dft", "energy_above_hull_meV_per_atom": 5, "magnetic_order": "antiferromagnetic"}, "notes_on_the_results": {"notes": ["The mode of 6 cm⁻¹ at the zone-boundary point q = (0, 0, 1) is within the calculation's noise of zero, and so might be imaginary.", "The zone's boundary is listed only where a wave doubles the cell. The softest mode there has 51% of its kinetic energy on Se and 33% on Cs.", "A mode at Γ or on the zone's boundary is too soft, beside the calculation's noise, to be sure of its frequency or that it's real, so the displacements are unsettled and may be far off, and the sums at 50 to 200 K are less sure than the rest.", "The forces are those of its calculated antiferromagnetic order at 0 K."]}, "run_times": {"this_property": ["r²SCAN+rVV10 single point, 60 runs (spin-polarised): from 50 s (16 atoms, 72 k-points) to 5.9 min (32 atoms, 36 k-points) on 16 vCPUs (Intel Xeon), summing to 2.2 h.", "PBEsol+U single point, 2 runs (16 atoms, spin-polarised): 37 s (20 k-points) and 89 s (80 k-points) on 4 vCPUs (Intel Xeon).", "PBEsol+U relaxation (16 atoms, 20 k-points, spin-polarised, 6 steps): 34 s on 16 vCPUs (Intel Xeon).", "PBEsol+U single point with band energies, 3 runs (16 atoms, 80 k-points, spin-polarised): from 38 s (bands at 46 k-points) to 40 s (bands at 19 k-points) on 16 vCPUs (Intel Xeon), summing to 1.9 min.", "PBEsol+U DFPT permittivity and Born charges with their ground state (16 atoms, 45 k-points, further k-points of its own for the field's response, spin-polarised): 97 s on 16 vCPUs (Intel Xeon).", "phonopy, phonon spectrum and thermal properties from given force constants (16 atoms): 4 s on 4 vCPUs (AMD EPYC).", "phonopy, phonon density of states from given force constants (16 atoms): 2 s on 4 vCPUs (AMD EPYC).", "phonopy, phonon dispersion from given force constants (16 atoms): 2 s on 4 vCPUs (AMD EPYC).", "Together these used 37 vCPU-hours."]}}